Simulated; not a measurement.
{"formula": "YMn6Co6", "space_group": "Immm", "property": "orbital make-up of the electronic states", "method": {"name": "r²SCAN, with Löwdin's projections of the states", "program": "our DFT code", "known_error": "In our tests on 61 crystals, our DFT code and VASP agreed within 0.05 eV on a centre and 1 point on a share nine times in ten, but another choice of orbitals often changes a share by 10 to 60% of itself, and typically moves a centre by 0.1 eV, or by 0.3 for an early metal's d and 0.7 for a metal's p."}, "notes": ["Our DFT code projects the states on free atoms' orbitals, made orthogonal by Löwdin's method, and our own script averages over energy, so counts and shares are approximate.", "A shell's centre is the mean energy of the middle 80% of its filled states, over all its element's atoms, and its marks are the means around their 10% and 90% points. Its count includes its share of the bonds, so a formally empty shell has one too.", "Energies are from the Fermi level, and states are counted down to −12 eV, or −17 for Y 4d. A shell may have gaps between its marks, so its centre is a mean and needn't be a level. Weight in a distant band can pull a mark far out, and the centre too.", "Densities of states are of both spins, and are converged to about 5%, except beside narrow peaks and in dips. Those at the Fermi level are averaged over about 0.1 eV, so beside a steep edge they take in its tail.", "The rest of the states lies in shells that aren't named, such as most elements' outer s, or in no orbital, as between the atoms. Most metals' empty p shells aren't projected on, so their neighbours' counts and shares take in part of that weight.", "The d shell of Y is wide enough to take in part of the neighbours' states, so its weight in the filled states and at the Fermi level can be too high.", "The remaining notes are on the crystal's structure and ground state.", "r²SCAN puts the magnetic metals Cr, Fe and Co too low in energy beside many of their compounds, so one that has been made can seem unstable, most of all where that element is among its competing phases.", "r²SCAN can give a metal moments that are too large, or that the real one lacks, and can choose the wrong order.", "r²SCAN's large moments on Mn made several metals' volumes over 5% too large in our tests."], "values": {"filled_shells": {"Y 4d": {"electrons_per_atom": 2.4, "centre_eV": -2.61, "lower_mark_eV": -5.1, "upper_mark_eV": -0.5}, "Mn 3d": {"electrons_per_atom": 5.6, "centre_eV": -2.95, "lower_mark_eV": -4.5, "upper_mark_eV": -1.0}, "Co 3d": {"electrons_per_atom": 7.8, "centre_eV": -2.41, "lower_mark_eV": -4.3, "upper_mark_eV": -0.8}}, "states_at_the_fermi_level_per_eV_per_atom": 0.68, "mean_states_per_eV_per_atom_in_ranges_from_the_fermi_level": {"−1.5 to 0 eV": 1.07, "−0.3 to 0 eV": 0.63, "0 to 0.3 eV": 0.7, "0 to 1.5 eV": 1.0}, "shares_at_the_fermi_level_percent": {"Co 3d": 43, "Mn 3d": 30, "Y 4d": 7, "the rest": 19}, "states_at_the_fermi_level_per_eV_per_atom_of_its_element": {"Y 4d": 0.64, "Mn 3d": 0.44, "Co 3d": 0.63}}, "structure": {"cell": {"a": 4.753, "b": 8.742, "c": 8.446}, "sites": [["Y", "2a", 0, 0, 0], ["Mn", "4g", 0, 0.3483, 0], ["Mn", "4i", 0, 0, 0.3493], ["Mn", "4j", 0.5, 0, 0.222], ["Co", "4h", 0, 0.2764, 0.5], ["Co", "8k", 0.25, 0.25, 0.25]], "relaxed_in": "r²SCAN", "starting_structure": "a calculated one from the Materials Project"}, "ground_state": {"method": "r²SCAN", "program": "our DFT code", "energy_above_hull_meV_per_atom": 119, "magnetic_order": "ferrimagnetic"}, "notes_on_the_results": {"notes": ["Within 1.5 eV of the Fermi level the density of states, per eV and atom and averaged over about 0.1 eV, is highest (1.77) at the lower end of that range. Within 1.5 eV of the Fermi level it is lowest (0.53) at +0.40 eV."]}, "run_times": {"this_property": ["Our DFT code, r²SCAN single point with density of states (13 atoms, 9×9×9 k-mesh, 16×16×16 k-mesh for the density of states, spin-polarised): 3.3 min on 16 vCPUs (AMD EPYC)."]}}